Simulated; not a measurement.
{"formula": "Ca3Co(CN)3", "space_group": "P6_3/m", "property": "lattice thermal conductivity", "of": {"temperature_K": 600}, "method": {"name": "the phonons' Boltzmann equation with three-phonon, four-phonon and isotope scattering, and wave-like tunnelling between branches, on forces from r²SCAN", "program": "The DFT code, phono3py 4.13 and FourPhonon 1.3, with our own scripts for the force constants", "known_error": "In our tests near 300 K, some in PBEsol, crystals that were too anharmonic for this method or had imaginary modes came out at 0.3 to 4 times the measured value."}, "notes": ["The crystal is taken as perfectly ordered, and any mixing of its elements on one kind of site, as in a solid solution, would usually lower the conductivity, and greatly if their masses differ widely.", "Wavevectors q are in the reciprocal axes of the conventional cell.", "The remaining notes are on the crystal's structure and ground state.", "The gap in r²SCAN is typically 20 to 30% too narrow, by our tests."], "caution": "Some of these results are doubtful; see the notes after them.", "structure": {"cell": {"a": 8.342, "c": 5.039}, "sites": [["Ca", "6h", 0.3622, 0.0591, 0.25], ["Co", "2c", "1/3", "2/3", 0.25], ["C", "6h", 0.1417, 0.6953, 0.25], ["N", "6h", 0.0161, 0.7328, 0.25]], "relaxed_in": "r²SCAN", "starting_structure": "a guess, made by putting other elements into another crystal's structure, and relaxing or resizing it with learned potentials"}, "values": {"conductivity_W_per_m_K": null}, "ground_state": {"method": "r²SCAN", "program": "dft", "energy_above_hull_meV_per_atom": 0, "magnetic_order": "none"}, "notes_on_the_results": {"notes": ["The conductivity isn't settled, since the calculation gives its phonons a mean width of 13.2% of their frequencies, which is too wide for the method, whose limit is 8%. That width may be the method's error, since the crystal has stiff bonds, with phonons up to 1795 cm⁻¹, and where such bonds swing, as in a molecular ion, this method can overstate four-phonon scattering. Without four-phonon scattering, whose calculated rates are unsure once they are so high, the mean width would be 4.4%. The fitted force constants give no imaginary phonon.", "The solution itself came to 1.19 W/(m K), as a mean over directions. That and the figures below may be far off, and count as no values. In our tests, crystals that were too anharmonic mostly came out at 0.4 to 0.9 times their measured conductivities, but CuI at 4 times. The force constants were fitted to the forces in 70 randomly displaced supercells, with Born charges found by perturbation theory with r²SCAN.", "By direction, the solution came to 1.11 W/(m K) in the plane of a and b, and 1.34 along c.", "The heat capacity is 2.38 MJ/(m³ K). In displacements as large as classical thermal motion's, the cubic forces are 24% of the harmonic ones. The strongest bonds set that figure, which says little of a loosely held atom. Over all the modes, most of which carry little heat, the phonons' widths are on average 13.2% of their frequencies, and would be 4.4% without four-phonon scattering. Four-phonon collisions make 44% of the scattering of those that carry the heat.", "Half of the heat is carried by phonons below 56 cm⁻¹, and nine tenths below 195, in a spectrum that reaches 1795 and whose widest gap runs from 652 to 1674. Half is carried by free paths of over 4.3 nm, in modes that hold 0.68% of the heat capacity. Half is carried by phonons that are faster than 2.9 km/s, and half by those that live longer than 1.3 ps. These medians follow whichever modes still carry the heat, so more scattering can raise them.", "By frequency, in steps of 25 cm⁻¹ from zero, the shares of the heat are 15, 32, 16, 8, 4, 5, 6, 4, 3 and 2%, with 4% above 250. By branch, counted from the lowest at each wavevector, the first 6 carry 20, 34, 10, 5, 1 and 2%, and the other 54 together 28%.", "These are the 8 modes with the largest shares of the heat on this mesh of 225 wavevectors, each with its number of equivalent wavevectors, its frequency, speed and lifetime, and their joint share: branch 2 at q = (1/5, 0, 0), ×6, 28 cm⁻¹, 3.0 km/s, 16 ps, 16.5%; branch 1 at q = (0, 0, 1/9), ×2, 22 cm⁻¹, 3.1 km/s, 23 ps, 6.7%; branch 2 at q = (0, 0, 1/9), ×2, 22 cm⁻¹, 3.1 km/s, 23 ps, 6.7%; branch 2 at q = (1/5, 0, 1/9), ×12, 49 cm⁻¹, 4.0 km/s, 1.3 ps, 3.9%; branch 2 at q = (1/5, 1/5, 0), ×6, 49 cm⁻¹, 3.1 km/s, 3.9 ps, 2.9%; branch 1 at q = (1/5, 0, 1/9), ×12, 31 cm⁻¹, 2.8 km/s, 1.9 ps, 2.7%; branch 3 at q = (2/5, 0, 0), ×6, 56 cm⁻¹, 3.0 km/s, 3.9 ps, 2.7%; branch 3 at q = (0, 0, 1/9), ×2, 53 cm⁻¹, 6.9 km/s, 1.5 ps, 2.2%. The modes nearest Γ also stand for the longer waves that the mesh misses, so their shares, and those of the lowest frequencies, depend on the mesh. The four-phonon rates are sampled at random, so the lifetime and share of a mode that is scattered mostly that way can be far off.", "It would be 59% higher without four-phonon scattering, the same with one isotope of each element, and the same by relaxation times, which treat every collision as resisting the flow. Tunnelling between modes gives 48% of it, or 0.57 W/(m K), which is left out of the shares of the heat above. Our own correction for the longest sound waves, which phono3py's mesh samples poorly, gives 9% of the conductivity. In grains of 100 nm, whose walls scatter every phonon, it is 1.09 W/(m K), or 92% as much. That includes 0.57 W/(m K) of tunnelling, which was calculated again with the walls' scattering added to the modes' widths. Of the heat in those grains, tunnelling aside, half is carried below 67 cm⁻¹ and nine tenths below 201, and the lowest three branches carry 58%. With tunnelling, the conductivity within such a grain is 1.03 W/(m K) along a, 1.03 along b and 1.20 along c. Tunnelling isn't calculated again for the mean values without four-phonon scattering and with one isotope of each element, but is held at 0.57 W/(m K).", "By the fitted force constants, the lowest optical mode at Γ is 60 cm⁻¹, moving the atoms mostly perpendicular to c, with 36% of its kinetic energy on N, 32% on Co, 20% on Ca and 13% on C; and the lowest mode of the waves that double the cell, at M, is 50 cm⁻¹, moving the atoms mostly perpendicular to c, with 59% of its kinetic energy on Ca, 20% on Co, 11% on C and 10% on N. A mode can be low because its atoms are heavy, so these shares needn't show which atom is held most loosely.", "At 600 K its phonons are strongly damped. Heat then also shifts their frequencies, which is left out, and can change the value by a third or more. The widths and the four-phonon share may be too high, and the conductivity too low, since the crystal has stiff bonds, with phonons up to 1795 cm⁻¹, and where such bonds swing, as in a molecular ion, this method can overstate four-phonon scattering.", "A separate calculation of its harmonic spectrum, by frozen waves, found no imaginary mode at its own wavevectors."]}, "run_times": {"this_property": ["Drawing of randomly displaced supercells: 3 s on 4 vCPUs (Intel Xeon).", "r²SCAN single point, 74 runs: from 10 s (60 atoms, 2×2×2 k-mesh) to 43 s (100 atoms, 12 k-points) on 16 vCPUs (AMD EPYC), summing to 24 min.", "r²SCAN DFPT permittivity and Born charges with their ground state (20 atoms, 96 k-points, further k-points of its own for the field's response): 23 s on 16 vCPUs (AMD EPYC).", "phono3py and FourPhonon, phonon Boltzmann transport with three-phonon scattering and randomly sampled four-phonon processes, after a fit of force constants to given forces (20 atoms, 225 three-phonon q-points): 1.9 min on 16 vCPUs (AMD EPYC).", "Together these used 6.9 vCPU-hours."]}}